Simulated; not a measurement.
{"formula": "Na2HPO3·5H2O", "space_group": "Pmn2_1", "property": "spin–orbit splittings at the band edges", "method": {"name": "r²SCAN with spin–orbit coupling", "program": "dft", "known_error": "In our tests on 11 semiconductors with no atom heavier than tellurium, r²SCAN's split-off energies were typically 5% under the measured ones (in Carrier and Wei, arXiv:cond-mat/0403409), while its gaps are usually too narrow, and its spin splittings have had only one test against measurement (Sakano et al., arXiv:1205.3005)."}, "notes": ["The bands, and so the gap, were made self-consistent with spin–orbit coupling, with no atom moved.", "Coordinates of k are in the reciprocal axes of the conventional cell.", "The remaining notes are on the crystal's structure and ground state.", "The gap in r²SCAN+rVV10 is typically 20 to 30% too narrow, by our tests."], "values": {"r²SCAN_gap_without_the_coupling_eV": 6.04, "r²SCAN_gap_with_the_coupling_eV": 6.04, "valence_top_at": "zone-boundary point k = (0, 0.5, 0)", "conduction_bottom_at": "Γ", "valence_spin_splitting_meV": 0, "valence_spin_splitting_coefficient_α_eV_Å": "under 0.05", "conduction_spin_splitting_meV": 0, "conduction_spin_splitting_coefficient_α_eV_Å": "under 0.05"}, "structure": {"cell": {"a": 7.061, "b": 6.401, "c": 8.981}, "sites": [["Na", "2a", 0, 0.0076, 0], ["Na", "2a", 0, 0.963, 0.424], ["H", "2a", 0, 0.3972, 0.4972], ["H", "4b", 0.1113, 0.6841, 0.1935], ["H", "4b", 0.1673, 0.9453, 0.7569], ["H", "4b", 0.2169, 0.3454, 0.8977], ["H", "4b", 0.208, 0.7137, 0.7969], ["H", "4b", 0.2517, 0.3651, 0.0683], ["P", "2a", 0, 0.3527, 0.6512], ["O", "2a", 0, 0.1162, 0.6669], ["O", "2a", 0, 0.776, 0.192], ["O", "4b", 0.1796, 0.4557, 0.7141], ["O", "4b", 0.2304, 0.8565, 0.8307], ["O", "4b", 0.2371, 0.2631, 0.9882]], "relaxed_in": "r²SCAN+rVV10", "starting_structure": "a measured one from the Crystallography Open Database"}, "ground_state": {"method": "r²SCAN+rVV10", "program": "dft", "energy_above_hull_meV_per_atom": 10, "magnetic_order": "none"}, "notes_on_the_results": {"notes": ["Without the coupling, neither edge is a threefold level that lies clear of the other bands, so no split-off energy is given.", "Spins at the valence edge: the band's two branches lie within 1 meV of each other. Near the zone-boundary point k = (0, 0.5, 0) they have no splitting that is linear in k, or one with a coefficient under 0.05 eV Å. The fit gives about 0.007, which is too small to be resolved here.", "Spins at the conduction edge: the band's two branches lie within 1 meV of each other. Near Γ they have no splitting that is linear in k, or one with a coefficient under 0.05 eV Å. The fit gives about 0.005, which is too small to be resolved here.", "The remaining notes are on the crystal's structure and ground state.", "Its volume ends 5% smaller than in the measured structure from which it began. The calculation leaves out thermal and zero-point expansion."]}, "run_times": {"this_property": ["r²SCAN single point (44 atoms, 24 k-points): 18 s on 4 vCPUs (AMD EPYC).", "r²SCAN single point (44 atoms, 96 k-points): 16 s on 16 vCPUs (AMD EPYC).", "r²SCAN single point with band energies, 2 runs (44 atoms, 24 k-points): 9 s (bands at 8 k-points) and 21 s (bands at 52 k-points) on 16 vCPUs (AMD EPYC).", "r²SCAN+SOC single point with band energies (44 atoms, 24 k-points, with a search for the band edges over many further k-points): 1.9 min on 16 vCPUs (AMD EPYC).", "Together these used 43 vCPU-minutes."]}}